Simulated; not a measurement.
{"formula": "BaRhAuSb2", "space_group": "P4/nmm", "property": "Mössbauer parameters", "of": {"nucleus": "197Au"}, "method": {"name": "r²SCAN+rVV10", "program": "dft", "known_error": "Those of linear gold(I) were 11 to 38% too small, and those of square-planar gold(III) up to 1.9 mm/s off, most of all where the measured one is near zero."}, "notes": ["Spin–orbit coupling is left out, which can move the gradients at and beside Au and Sb. In our tests it moved some heavy elements' by next to nothing, and Bi's in Bi₂Se₃ by over half."], "values": {"sites": {"Au": {"isomer_shift_mm_per_s": null, "quadrupole_splitting_mm_per_s": -0.96, "Vzz_1e21_V_per_m2": -9.04, "asymmetry": 0.0, "Vzz_axis": "along c"}}}, "structure": {"origin_choice": 2, "cell": {"a": 4.777, "c": 10.644}, "sites": [["Ba", "2c", 0.25, 0.25, 0.2466], ["Rh", "2c", 0.25, 0.25, 0.6085], ["Au", "2a", 0.75, 0.25, 0], ["Sb", "2b", 0.75, 0.25, 0.5], ["Sb", "2c", 0.25, 0.25, 0.8544]], "relaxed_in": "r²SCAN+rVV10", "starting_structure": "a calculated one from the Open Quantum Materials Database"}, "ground_state": {"method": "r²SCAN+rVV10", "program": "dft", "energy_above_hull_meV_per_atom": 71, "magnetic_order": "none"}, "notes_on_the_results": {"notes": ["The parameters are for atoms at rest. Velocities are for the γ ray of 77.3 keV. The splitting has the sign of eQVzz, for the ground level's tabulated quadrupole moment Q of +547 mb (Stone, IAEA, INDC(NDS)-0833, 2021).", "At Au the isomer shift comes out as +1.74 mm/s.", "By Löwdin's projections in the DFT code, Au's d orbitals hold 9.69 electrons, and dxy + dx²−y² − (dxz + dyz)/2 − dz² is +0.02, with z along the axis of Vzz. These counts move charge from anions to cations, so they compare only between sites with like neighbours, and to about 0.03 electron. A positive imbalance makes Vzz more positive, but uneven p orbitals, which aren't counted, often outweigh it.", "The isomer shift is against a source in Pt, from the density at the nucleus by a straight line that is fitted to the measured shifts of 12 sites. It misses those by nearly a fifth of their range, so the shift isn't given as a value.", "The remaining notes are on the crystal's structure and ground state.", "The crystal's relaxation began in space group P2_1/m with 10 atoms in the primitive cell, and ended within 0.03 Å of the higher symmetry of space group P4/nmm."]}, "run_times": {"this_property": ["r²SCAN+rVV10 single point with electric field gradients (10 atoms, 1,584 k-points): 90 s on 16 vCPUs (Intel Xeon).", "r²SCAN+rVV10 single point with electric field gradients on a coarser k-mesh as a check (10 atoms, 770 k-points): 2.2 min on 4 vCPUs (Intel Xeon).", "r²SCAN+rVV10 single point (10 atoms, 384 k-points): 27 s on 16 vCPUs (Intel Xeon).", "Together these used 40 vCPU-minutes."]}}